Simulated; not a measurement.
{"formula": "Ni9AlGe2", "space_group": "P4/mmm", "property": "plasma frequency and Fermi velocity", "method": {"name": "r²SCAN", "program": "The DFT code and BoltzTraP2 26.3.1", "known_error": "In our tests on 28 metals, its plasma frequencies missed the measured ones by 13% in the median and were mostly too high, most of all in the magnets Fe and FeSn, at 1.7 and 2.6 times the measured."}, "notes": ["BoltzTraP2 interpolated the bands from 371 irreducible k-points. The sums over the Fermi surface are at 300 K, without spin–orbit coupling. The plasma frequency is Drude's, unscreened. All electrons are taken to have one mean free path λ, which isn't calculated. Correlations that make electrons heavier are left out.", "These are the figures of the magnetic order that is given, and can change much with that order."], "caution": "The crystal's structure or ground state is in some doubt; see the notes after the results.", "values": {"plasma_frequency_eV": 2.04, "rms_fermi_velocity_1e5_m_per_s": 1.7, "resistivity_times_mean_free_path_1e-16_ohm_m2": 25.4, "lowest_plasma_frequency_eV": 1.71, "highest_plasma_frequency_eV": 2.19, "resistivity_times_mean_free_path_along_best_axis_1e-16_ohm_m2": 22.1, "resistivity_times_mean_free_path_along_worst_axis_1e-16_ohm_m2": 36.4, "spin_polarisation_of_current_percent": 23}, "structure": {"cell": {"a": 3.529, "c": 10.603}, "sites": [["Ni", "1a", 0, 0, 0], ["Ni", "2e", 0, 0.5, 0.5], ["Ni", "2g", 0, 0, 0.3341], ["Ni", "4i", 0, 0.5, 0.1664], ["Al", "1c", 0.5, 0.5, 0], ["Ge", "2h", 0.5, 0.5, 0.3319]], "relaxed_in": "r²SCAN", "starting_structure": "a calculated one from the Alexandria database"}, "ground_state": {"method": "r²SCAN", "program": "dft", "energy_above_hull_meV_per_atom": 0, "magnetic_order": "ferromagnetic", "kind_of_order_is_decided_in_this_method": false}, "notes_on_the_results": {"notes": ["The plasma frequency is 2.19 eV in the ab plane and 1.71 along c, with a root mean square of 2.04.", "The resistivity times λ is 22.1 × 10⁻¹⁶ Ω m² in the ab plane and 36.4 along c, with a harmonic mean of 25.4.", "The mean plasma frequency is 1.60 eV for the majority spin and 1.27 eV for the minority spin, which add in squares. In these sums the two spins have 0.08 and 0.53 states per eV and atom, with root-mean-square velocities of 3.78 and 1.12 × 10⁵ m/s. With one relaxation time, the current's spin polarisation is 23%, in favour of the majority spin.", "The remaining notes are on the crystal's structure and ground state.", "The magnetic order is undecided, since the lowest states are too close to rank with confidence. DFT often gives a metal weak moments that the real one lacks, so this one's may not be real."]}, "run_times": {"this_property": ["r²SCAN single point with band energies, 5 runs (12 atoms, 784 k-points, spin-polarised): from 19 s (bands at 72 k-points) to 39 s (bands at 320 k-points) on 16 vCPUs (AMD EPYC), summing to 2.5 min.", "BoltzTraP2, band interpolation and Boltzmann transport, 3 runs (12 atoms): from 8 s (23 bands, 72 irreducible k-points) to 11 s (24 bands, 371 irreducible k-points) on 4 vCPUs (AMD EPYC), summing to 29 s.", "Together these used 41 vCPU-minutes."]}}